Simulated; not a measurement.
{"formula": "La2MgMoO6", "space_group": "P-1", "property": "magnetic ordering temperature, exchange couplings and magnons", "method": {"name": "r²SCAN+U (U = 2.7 eV on Mo) fit to collinear orders' energies, with a classical Monte Carlo", "program": "The DFT code and UppASD 6.0.2", "known_error": "On oxides and fluorides with a U it was mostly too low, and came within a quarter of the measured ordering temperature for 7 of 9 in our first test but only 1 of 11 in a second, where it gave 0.1 to 2 times the measured one, and it was far too high for a ferromagnetic iodide."}, "notes": ["The couplings are from the energies of collinear orders, with the relaxed crystal held. 20 runs were made, in cells of up to 40 atoms. The k-meshes have 16 to 36 points.", "The magnons are from linear spin-wave theory without anisotropy.", "The Curie–Weiss temperature is much rougher than an ordering temperature, and can have the wrong sign where couplings compete.", "A coupling's neighbours are the number of such pairs that an atom of its first site has, on average.", "With the same couplings, quantum spins S would have mean-field and Curie–Weiss temperatures (S + 1)/S times as large as these classical ones.", "With a U the couplings and magnons may still be too strong. Classical spins order too low, which can hide that in the temperature.", "The remaining notes are on the crystal's structure and ground state.", "The gap in r²SCAN+U may be too narrow, but a U on Mo or W can also open a gap in a crystal that is really a metal.", "r²SCAN+U can choose the wrong magnetic order, or give one to a crystal that really has none."], "caution": "The crystal's structure or ground state is in some doubt; see the notes after the results.", "values": {"neel_temperature_K": 18, "mean_field_temperature_K": 25, "curie_weiss_temperature_K": -18, "model_keeps_the_order": true, "magnon_bandwidth_meV": 7.3, "fastest_magnon_speed_km_per_s": 3.7, "slowest_magnon_speed_km_per_s": 1.7, "mean_spins_with_what_they_induce_μB": {"Mo": 2.0}, "chief_couplings": [{"pair": "Mo–Mo", "distance_Å": 5.6, "neighbours": 2, "spins": "opposed", "J_meV": -1.51}, {"pair": "Mo–Mo", "distance_Å": 5.6, "neighbours": 2, "spins": "parallel", "J_meV": 0.41}, {"pair": "Mo–Mo", "distance_Å": 5.6, "neighbours": 2, "spins": "parallel", "J_meV": 0.03}, {"pair": "Mo–Mo", "distance_Å": 5.62, "neighbours": 2, "spins": "opposed", "J_meV": -0.49}, {"pair": "Mo–Mo", "distance_Å": 5.7, "neighbours": 2, "spins": "opposed", "J_meV": -0.7}, {"pair": "Mo–Mo", "distance_Å": 5.7, "neighbours": 2, "spins": "opposed", "J_meV": -0.06}, {"pair": "Mo–Mo", "distance_Å": 7.91, "neighbours": 2, "spins": "parallel", "J_meV": -0.01}]}, "structure": {"cell": {"a": 5.607, "b": 5.604, "c": 5.598, "alpha": 90.17, "beta": 118.8, "gamma": 119.79}, "sites": [["La", "2i", 0.4898, 0.7377, 0.2357], ["Mg", "1a", 0, 0, 0], ["Mo", "1g", 0, 0.5, 0.5], ["O", "2i", 0.0138, 0.6993, 0.8088], ["O", "2i", 0.0888, 0.8392, 0.3488], ["O", "2i", 0.4966, 0.3063, 0.1987]], "relaxed_in": "r²SCAN+U (U = 2.7 eV on Mo)", "starting_structure": "a calculated one from the Alexandria database"}, "ground_state": {"method": "r²SCAN+U", "program": "dft", "energy_above_hull_meV_per_atom": 0, "magnetic_order": "antiferromagnetic"}, "notes_on_the_results": {"notes": ["They are fitted to E = −Σ J e·e over pairs of unit vectors, so a positive J favours parallel spins. There are 7 couplings, out to 7.9 Å, which take in those of longer bonds. The fit misses the energies by 0.01 meV per spin, where those energies span 5.5 meV per spin.", "All of one atom's couplings add up to: Mo +6.39 meV. In such a sum each counts as positive where it favours this order. In the model, parallel spins lie 5.5 meV per spin above this order, with the structure held.", "In the model this order is stable against every small turn, so no spiral, canting or other order lies lower.", "The remaining notes are on the crystal's structure and ground state.", "Learned potentials relaxed some other structures of this formula and put them higher, and DFT didn't calculate them, so one may still be lower."]}, "run_times": {"this_property": ["r²SCAN+U single point, 20 runs (spin-polarised): from 8 s (20 atoms, 36 k-points) to 29 s (40 atoms, 16 k-points) on 16 vCPUs, summing to 4.5 min.", "UppASD, classical Heisenberg Monte Carlo temperature scan with the model's ground state and spin waves (2 spins and 14 couplings per cell, supercells of some thousands of spins): 24 s on 16 vCPUs (AMD EPYC).", "Together these used 79 vCPU-minutes."]}}